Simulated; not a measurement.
{"formula": "Sr2CaMg", "space_group": "P4mm", "property": "surface energy and work function", "of": {"face": "(1 0 0)", "terminations": ["SrCa, with SrMg at 2.08 Å beneath it as cut", "SrMg, with SrCa at 2.07 Å beneath it as cut"]}, "method": {"name": "r²SCAN on a slab", "program": "dft", "known_error": "In our r²SCAN tests, work functions were 0.2 eV too low on average and up to 0.7 (37 faces of 16 crystals), and five elements' mean surface energies within 21% of measurement; compounds' are untested."}, "notes": ["The surface stress is rough: in our test on one face of a metal, it went from 0.8 to 1.9 N/m with the mesh and the thickness.", "The slab's two sides differ, so its energy and stress are their means, and any pair of numbers is in the order of the terminations.", "The slab is bare and stoichiometric. A learned potential (PET-OMat) chose its cut and starting positions, from which r²SCAN relaxed it, with its middle held. A reconstruction may have been missed, and no other thickness was tried."], "values": {"mean_surface_energy_J_per_m2": 0.54, "work_function_eV": [2.74, 2.81], "mean_tensile_surface_stress_averaged_over_directions_N_per_m": 0.2, "outer_atoms_move_out_from_slab_middle_A": [{"Sr": -0.03, "Ca": -0.1}, {"Sr": 0.0, "Mg": -0.12}]}, "structure": {"cell": {"a": 4.15, "c": 10.137}, "sites": [["Sr", "1a", 0, 0, 0], ["Sr", "1b", 0.5, 0.5, 0.321], ["Ca", "1a", 0, 0, 0.6069], ["Mg", "1b", 0.5, 0.5, 0.7844]], "relaxed_in": "r²SCAN", "starting_structure": "a calculated one from the Alexandria database", "slab": {"atoms": 16, "thickness_A": 16.6, "surface_cell": {"a": 4.15, "b": 10.14, "gamma": 90.0}}}, "ground_state": {"method": "r²SCAN", "program": "dft", "energy_above_hull_meV_per_atom": 38, "magnetic_order": "none"}, "notes_on_the_results": {"notes": ["The cut breaks 9.5 Sr–Sr (4.15 to 4.38 Å), 4.8 Ca–Mg (3.44 Å), 4.8 Sr–Ca (4.12 Å), 4.8 Sr–Mg (3.66 Å) and 2.4 Ca–Ca (4.15 Å) bonds per nm², for the two new faces together.", "Another cut of this face gives 0.54 J/m²."]}, "run_times": {"this_property": ["The learned potential PET-OMat, first guess at the structure, which DFT may not use (4 atoms): 10 s on 4 vCPUs (AMD EPYC).", "The learned potential PET-OMat, screening and relaxations of candidate slabs, 3 runs (at most 112 atoms): from 42 s (1 face) to 2.2 min (14 faces) on 16 vCPUs (AMD EPYC), summing to 3.7 min.", "r²SCAN relaxation in a fixed cell, 5 runs (cell with vacuum): from 9 s (8 atoms, 81 k-points, 4 steps) to 1.8 min (32 atoms, 18 k-points, 5 steps) on 16 vCPUs, summing to 4.5 min.", "r²SCAN single point, 4 runs: from 46 s (8 atoms, 196 k-points, cell with vacuum) to 58 s (4 atoms, 1,190 k-points) on 4 vCPUs (Intel Xeon), summing to 3.3 min.", "r²SCAN single point, 6 runs: from 16 s (8 atoms, 672 k-points) to 2.3 min (32 atoms, 42 k-points, cell with vacuum) on 16 vCPUs, summing to 5.4 min.", "Together these used 3.9 vCPU-hours.", "These runs were for 5 cuts of its faces together."]}}